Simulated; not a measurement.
{"formula": "CrV3O9", "space_group": "C2/c", "property": "magnetic ground state among collinear orders", "method": {"name": "r²SCAN+U (U = 1 eV on Cr and 1 eV on V)", "program": "dft", "known_error": "On oxides and halides with a U in our tests, it told rightly whether a magnet has a net moment or is an antiferromagnet in 158 of 184, missed measured ordered moments by 0.3 μB on average, and gave an order to 10 of 11 that really have none. Its competing phases and elements may have used one too. Put on one zero, their energies agreed within 0.13 meV per atom in nine of ten, but about one magnetic run in fifty ended in another state."}, "notes": ["The moments are spins alone, and a site's is that within a sphere whose radius is about 0.4 of its atom's shortest bond.", "In our tests on oxides, the gap in r²SCAN with a U missed measured ones by 0.5 eV on average, and was about as often too wide as too narrow."], "caution": "Some of these results are doubtful; see the notes after them.", "values": {"magnetic_order": "antiferromagnetic", "kind_of_order_is_decided_in_this_method": true, "net_moment_μB_per_formula_unit": 0.0, "site_moments_μB": {"Cr": [2.34, -2.34]}, "list_of_orders": [{"order": "the ground state's order (spins opposed in all of the Cr–Cr pairs at 5.71 Å, all at 6.06 Å and none at 6.94 Å)", "energy_meV_per_magnetic_atom": -2.6}, {"order": "spins opposed in all of the Cr–Cr pairs at 5.71 Å, none at 6.06 Å and none at 6.94 Å", "energy_meV_per_magnetic_atom": -1.9}, {"order": "spins opposed in all of the Cr–Cr pairs at 5.71 Å, half at 6.06 Å and all at 6.94 Å", "energy_meV_per_magnetic_atom": -1.7}, {"order": "spins opposed in half of the Cr–Cr pairs at 5.71 Å, half at 6.06 Å and all at 6.94 Å", "energy_meV_per_magnetic_atom": -1.3}, {"order": "parallel spins", "energy_meV_per_magnetic_atom": 0}]}, "structure": {"cell": {"a": 13.934, "b": 6.939, "c": 9.947, "beta": 125.88}, "sites": [["Cr", "4c", 0.25, 0.25, 0], ["V", "4e", 0, 0.4809, 0.25], ["V", "8f", 0.1233, 0.1024, 0.1819], ["O", "4a", 0, 0, 0], ["O", "8f", 0.0745, 0.3309, 0.1967], ["O", "8f", 0.1003, 0.3832, 0.9093], ["O", "8f", 0.1645, 0.0346, 0.8443], ["O", "8f", 0.2339, 0.1266, 0.1638]], "relaxed_in": "r²SCAN+U (U = 1 eV on Cr and 1 eV on V)", "starting_structure": "a calculated one from the Alexandria database"}, "ground_state": {"method": "r²SCAN+U", "program": "dft", "energy_above_hull_meV_per_atom": 16}, "notes_on_the_results": {"notes": ["By their coarse meshes of k-points, the list's energies can be several meV off.", "Spins are opposed in all of the Cr–Cr pairs at 5.71 Å and in all at 6.06 Å. The spins form alternating (001) layers, 4.0 Å apart.", "This is the lowest state found from nine collinear starts. The list's distances and energies, per Cr, are from rougher runs with fewer k-points, on the structure relaxed from parallel spins. With the full k-points, and relaxed only where that promised a gain, this state lies 2.5 meV per Cr below parallel spins. Relaxing this order promised next to no gain, so its structure is the one to which the parallel start relaxed. The list leaves out further states, from −1.3 up."]}}